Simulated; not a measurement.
{"formula": "C4H10K2O12P4Zn2", "space_group": "P-1", "property": "electric field gradients and quadrupole couplings", "method": {"name": "r²SCAN+rVV10", "program": "dft", "known_error": "In our tests on 74 crystals, 83 quadrupole couplings of various elements lay typically 10% from the measured ones, and within 25% four times in five, though small ones can be far off."}, "notes": ["The gradients are for atoms at rest. Vzz is the tensor's principal value of largest size. A coupling is the size of eQVzz/h, for the isotope's tabulated quadrupole moment Q (Stone, IAEA, INDC(NDS)-0833, 2021). A site's number counts its element's sites in the structure's order.", "Our tests had no ²H. Where water or a CH₃, NH₃ or NH₄ group turns, a measured coupling is an average, and can be far smaller.", "The remaining notes are on the crystal's structure and ground state.", "The gap in r²SCAN+rVV10 is typically 20 to 30% too narrow, by our tests."], "caution": "Some of these results are doubtful; see the notes after them.", "structure": {"cell": {"a": 8.146, "b": 9.09, "c": 10.141, "alpha": 88.69, "beta": 81.85, "gamma": 88.61}, "sites": [["K", "2i", 0.2406, 0.4303, 0.4112], ["K", "2i", 0.2438, 0.0605, 0.9143], ["Zn", "2i", 0.2376, 0.7915, 0.1642], ["Zn", "2i", 0.257, 0.7, 0.665], ["H", "2i", 0.0736, 0.3674, 0.0715], ["H", "2i", 0.0924, 0.1205, 0.5628], ["H", "2i", 0.123, 0.881, 0.4379], ["H", "2i", 0.1375, 0.6049, 0.9394], ["H", "2i", 0.2696, 0.2874, 0.6972], ["H", "2i", 0.2933, 0.1712, 0.1978], ["H", "2i", 0.3276, 0.4764, 0.0807], ["H", "2i", 0.352, 0.0411, 0.4255], ["H", "2i", 0.4006, 0.393, 0.9271], ["H", "2i", 0.4389, 0.9558, 0.6455], ["C", "2i", 0.0127, 0.9521, 0.438], ["C", "2i", 0.0219, 0.5474, 0.9368], ["C", "2i", 0.4393, 0.4372, 0.0171], ["C", "2i", 0.4738, 0.9902, 0.4315], ["P", "2i", 0.0304, 0.0614, 0.2858], ["P", "2i", 0.0432, 0.4408, 0.7875], ["P", "2i", 0.4717, 0.8009, 0.3836], ["P", "2i", 0.4747, 0.7129, 0.8943], ["O", "2i", 0.0868, 0.9596, 0.1673], ["O", "2i", 0.1046, 0.5394, 0.666], ["O", "2i", 0.1295, 0.6133, 0.2297], ["O", "2i", 0.1447, 0.8792, 0.7275], ["O", "2i", 0.155, 0.1824, 0.2939], ["O", "2i", 0.166, 0.3143, 0.8051], ["O", "2i", 0.3167, 0.7735, 0.9742], ["O", "2i", 0.3422, 0.7151, 0.4755], ["O", "2i", 0.3526, 0.2635, 0.6039], ["O", "2i", 0.3961, 0.1612, 0.12], ["O", "2i", 0.4435, 0.8012, 0.238], ["O", "2i", 0.4484, 0.6589, 0.7573]], "relaxed_in": "r²SCAN+rVV10", "starting_structure": "a measured one from the Crystallography Open Database"}, "values": {"sites": {"K1": {"Vzz_1e21_V_per_m2": 2.26, "asymmetry": 0.52, "isotope": "39K", "quadrupole_coupling_size_MHz": 3.29, "highest_NQR_line_MHz": 1.72}, "K2": {"Vzz_1e21_V_per_m2": 2.55, "asymmetry": 0.33, "isotope": "39K", "quadrupole_coupling_size_MHz": 3.72, "highest_NQR_line_MHz": 1.89}, "Zn1": {"Vzz_1e21_V_per_m2": 2.89, "asymmetry": 0.08, "Vzz_axis": "at 88° to its shortest bond (to O)", "isotope": "67Zn", "quadrupole_coupling_size_MHz": 8.54, "highest_NQR_line_MHz": 2.56}, "Zn2": {"Vzz_1e21_V_per_m2": 1.97, "asymmetry": 0.32, "Vzz_axis": "at 87° to its shortest bond (to O)", "isotope": "67Zn", "quadrupole_coupling_size_MHz": 5.8, "highest_NQR_line_MHz": 1.71}, "H1": {"Vzz_1e21_V_per_m2": 2.75, "asymmetry": 0.02, "isotope": "2H", "quadrupole_coupling_size_MHz": 0.19, "highest_NQR_line_MHz": 0.144}, "H2": {"Vzz_1e21_V_per_m2": 2.7, "asymmetry": 0.03, "isotope": "2H", "quadrupole_coupling_size_MHz": 0.187, "highest_NQR_line_MHz": 0.141}, "H3": {"Vzz_1e21_V_per_m2": 2.68, "asymmetry": 0.04, "isotope": "2H", "quadrupole_coupling_size_MHz": 0.186, "highest_NQR_line_MHz": 0.141}, "H4": {"Vzz_1e21_V_per_m2": 2.66, "asymmetry": 0.05, "isotope": "2H", "quadrupole_coupling_size_MHz": 0.184, "highest_NQR_line_MHz": 0.14}, "H5": {"Vzz_1e21_V_per_m2": 0.89, "asymmetry": 0.34, "isotope": "2H", "quadrupole_coupling_size_MHz": 0.061, "highest_NQR_line_MHz": 0.051}, "H6": {"Vzz_1e21_V_per_m2": 1.25, "asymmetry": 0.25, "isotope": "2H", "quadrupole_coupling_size_MHz": 0.086, "highest_NQR_line_MHz": 0.07}, "H7": {"Vzz_1e21_V_per_m2": 2.65, "asymmetry": 0.04, "isotope": "2H", "quadrupole_coupling_size_MHz": 0.183, "highest_NQR_line_MHz": 0.139}, "H8": {"Vzz_1e21_V_per_m2": 2.7, "asymmetry": 0.03, "isotope": "2H", "quadrupole_coupling_size_MHz": 0.187, "highest_NQR_line_MHz": 0.141}, "H9": {"Vzz_1e21_V_per_m2": 2.64, "asymmetry": 0.04, "isotope": "2H", "quadrupole_coupling_size_MHz": 0.182, "highest_NQR_line_MHz": 0.139}, "H10": {"Vzz_1e21_V_per_m2": 2.74, "asymmetry": 0.05, "isotope": "2H", "quadrupole_coupling_size_MHz": 0.189, "highest_NQR_line_MHz": 0.144}, "C1": {"Vzz_1e21_V_per_m2": 0.93, "asymmetry": 0.13}, "C2": {"Vzz_1e21_V_per_m2": 0.99, "asymmetry": 0.47}, "C3": {"Vzz_1e21_V_per_m2": 0.98, "asymmetry": 0.49}, "C4": {"Vzz_1e21_V_per_m2": 0.82, "asymmetry": 0.49}, "P1": {"Vzz_1e21_V_per_m2": -1.98, "asymmetry": 0.56}, "P2": {"Vzz_1e21_V_per_m2": -2.09, "asymmetry": 0.23}, "P3": {"Vzz_1e21_V_per_m2": -2.38, "asymmetry": 0.84}, "P4": {"Vzz_1e21_V_per_m2": -2.74, "asymmetry": 0.9}, "O1": {"Vzz_1e21_V_per_m2": 8.83, "asymmetry": 0.54, "isotope": "17O", "quadrupole_coupling_size_MHz": 5.46, "highest_NQR_line_MHz": 1.56}, "O2": {"Vzz_1e21_V_per_m2": 8.61, "asymmetry": 0.56, "isotope": "17O", "quadrupole_coupling_size_MHz": 5.33, "highest_NQR_line_MHz": 1.52}, "O3": {"Vzz_1e21_V_per_m2": 8.82, "asymmetry": 0.29, "isotope": "17O", "quadrupole_coupling_size_MHz": 5.46, "highest_NQR_line_MHz": 1.61}, "O4": {"Vzz_1e21_V_per_m2": 9.07, "asymmetry": 0.35, "isotope": "17O", "quadrupole_coupling_size_MHz": 5.62, "highest_NQR_line_MHz": 1.65}, "O5": {"Vzz_1e21_V_per_m2": 7.87, "asymmetry": 0.33, "isotope": "17O", "quadrupole_coupling_size_MHz": 4.87, "highest_NQR_line_MHz": 1.43}, "O6": {"Vzz_1e21_V_per_m2": 7.97, "asymmetry": 0.51, "isotope": "17O", "quadrupole_coupling_size_MHz": 4.94, "highest_NQR_line_MHz": 1.41}, "O7": {"Vzz_1e21_V_per_m2": 9.11, "asymmetry": 0.26, "isotope": "17O", "quadrupole_coupling_size_MHz": 5.64, "highest_NQR_line_MHz": 1.67}, "O8": {"Vzz_1e21_V_per_m2": 9.1, "asymmetry": 0.3, "isotope": "17O", "quadrupole_coupling_size_MHz": 5.63, "highest_NQR_line_MHz": 1.66}, "O9": {"Vzz_1e21_V_per_m2": 9.58, "asymmetry": 0.62, "isotope": "17O", "quadrupole_coupling_size_MHz": 5.93, "highest_NQR_line_MHz": 1.67}, "O10": {"Vzz_1e21_V_per_m2": 9.72, "asymmetry": 0.69, "isotope": "17O", "quadrupole_coupling_size_MHz": 6.02, "highest_NQR_line_MHz": 1.68}, "O11": {"Vzz_1e21_V_per_m2": 8.65, "asymmetry": 0.45, "isotope": "17O", "quadrupole_coupling_size_MHz": 5.35, "highest_NQR_line_MHz": 1.55}, "O12": {"Vzz_1e21_V_per_m2": 8.7, "asymmetry": 0.41, "isotope": "17O", "quadrupole_coupling_size_MHz": 5.38, "highest_NQR_line_MHz": 1.57}}}, "ground_state": {"method": "r²SCAN+rVV10", "program": "dft", "energy_above_hull_meV_per_atom": 26, "magnetic_order": "none"}, "notes_on_the_results": {"notes": ["Where the asymmetry is near 1, Vzz's sign and axis say little."]}, "run_times": {"this_property": ["r²SCAN+rVV10 single point with electric field gradients (68 atoms, 48 k-points): 38 s on 16 vCPUs (AMD EPYC)."]}}